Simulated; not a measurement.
{"formula": "Cs4Ge(P2Se6)2", "space_group": "Pca2_1", "property": "relaxed structure and ground state", "method": {"name": "PBE+D3", "program": "dft", "in_general": "The crystal is relaxed with density functional theory in a plane-wave PAW code, using PBE+D3, with spin. That is PBE, a GGA functional, with the D3(BJ) correction for dispersion forces. DFT starts from a learned potential's guess (PET-MAD or PET-OMat) where that lies near the starting structure, and from the starting structure too where the guess goes far. A few collinear magnetic orders are tried wherever a moment survives, and the relaxation keeps the starting symmetry unless such an order lowers it. All this is at 0 K, for perfectly ordered crystals, without zero-point energy, spin–orbit coupling or a Hubbard U."}, "values": {"volume_Å3_per_atom": 31.52, "density_g_per_cm3": 4.2, "formation_energy_eV_per_atom": -0.561, "band_gap_eV": 1.22, "least_direct_gap_eV": 1.22, "magnetic_order": "none"}, "structure": {"cell": {"a": 14.385, "b": 7.497, "c": 24.547}, "sites": [["Cs", "4a", 0.037, 0.2346, 0], ["Cs", "4a", 0.1195, 0.2787, 0.3925], ["Cs", "4a", 0.1691, 0.684, 0.1267], ["Cs", "4a", 0.1858, 0.7082, 0.7661], ["Ge", "4a", 0.0805, 0.1585, 0.6913], ["P", "4a", 0.0408, 0.735, 0.3041], ["P", "4a", 0.1053, 0.2155, 0.8376], ["P", "4a", 0.108, 0.339, 0.5572], ["P", "4a", 0.2072, 0.1099, 0.5758], ["Se", "4a", 0.0157, 0.7536, 0.0163], ["Se", "4a", 0.052, 0.9582, 0.2389], ["Se", "4a", 0.0513, 0.4824, 0.2613], ["Se", "4a", 0.07, 0.4397, 0.6442], ["Se", "4a", 0.1057, 0.927, 0.6259], ["Se", "4a", 0.1084, 0.9635, 0.8791], ["Se", "4a", 0.1402, 0.4514, 0.8835], ["Se", "4a", 0.1361, 0.7865, 0.3692], ["Se", "4a", 0.1839, 0.1945, 0.131], ["Se", "4a", 0.1873, 0.548, 0.519], ["Se", "4a", 0.1989, 0.2092, 0.7587], ["Se", "4a", 0.2429, 0.9895, 0.4997]], "relaxed_in": "PBE+D3", "starting_structure": "a measured one from the Crystallography Open Database", "before_relaxation": {"space_group": "Pca2_1", "cell": {"a": 14.327, "b": 7.62, "c": 24.63}, "sites": [["Cs", "4a", 0.0363, 0.2344, 0], ["Cs", "4a", 0.1244, 0.2697, 0.3919], ["Cs", "4a", 0.1746, 0.6824, 0.1248], ["Cs", "4a", 0.1786, 0.7171, 0.7658], ["Ge", "4a", 0.0769, 0.171, 0.6918], ["P", "4a", 0.0463, 0.7279, 0.3031], ["P", "4a", 0.0986, 0.227, 0.8364], ["P", "4a", 0.107, 0.3333, 0.557], ["P", "4a", 0.2048, 0.1121, 0.5775], ["Se", "4a", 0.016, 0.7567, 0.0166], ["Se", "4a", 0.0549, 0.942, 0.2383], ["Se", "4a", 0.0585, 0.4813, 0.2611], ["Se", "4a", 0.0685, 0.4373, 0.6419], ["Se", "4a", 0.1035, 0.9426, 0.6289], ["Se", "4a", 0.1048, 0.9812, 0.8769], ["Se", "4a", 0.1333, 0.4567, 0.8819], ["Se", "4a", 0.1405, 0.7816, 0.3674], ["Se", "4a", 0.1859, 0.1972, 0.1306], ["Se", "4a", 0.1874, 0.5293, 0.5173], ["Se", "4a", 0.1914, 0.2223, 0.7592], ["Se", "4a", 0.2369, 0.982, 0.5041]]}}, "measured": ["The calculation began from the structure of COD 4119043 (Morris et al., Journal of the American Chemical Society, 2012, doi:10.1021/ja309386e)."], "notes_on_the_results": {"notes": ["Relaxed Cs₄Ge(P₂Se₆)₂: space group Pca2_1, 84 atoms in the primitive cell, 31.52 Å³ per atom, 4.20 g/cm³", "Neighbours: Cs1 and Cs2 have 10 Se at 3.61 to 4.36 Å [2 more Se at 4.57 to 4.63 Å]. Cs3 has 10 Se at 3.51 to 4.20 Å, 1 Cs at 4.01 Å and 1 Ge at 4.10 Å [1 more Se at 4.91 Å]. Cs4 has 11 Se at 3.53 to 4.29 Å, 1 Cs at 4.01 Å and 1 Ge at 4.13 Å. Ge has 4 Se (1 at 2.39, 2 at 2.40 and 1 at 2.41 Å) [GeSe₄ tetrahedron, angles 101 to 120°]. P1, P2, P3 and P4 have 3 Se at 2.14 to 2.36 Å and 1 P at 2.28 to 2.29 Å. Se1, Se3, Se8 and Se12 have 1 P at 2.14 to 2.17 Å and 4 Cs at 3.53 to 4.36 Å. Se2, Se4 and Se5 have 1 P at 2.32 to 2.35 Å, 1 Ge at 2.39 to 2.41 Å (P–Se–Ge 91 to 98°) and 3 Cs at 3.59 to 4.29 Å. Se6, Se9 and Se10 have 1 P at 2.15 to 2.17 Å and 3 Cs at 3.51 to 3.86 Å. Se7 has 1 P at 2.16 Å and 4 Cs (3 at 3.53 to 3.70 and 1 at 4.25 Å). Se11 has 1 P at 2.36 Å, 1 Ge at 2.40 Å (P–Se–Ge 99°) and 3 Cs (1 at 3.75, 1 at 3.77 and 1 at 4.23 Å). The shortest Cs–P distance is 3.86 Å.", "Formation energy: −0.561 eV per atom, from bcc Cs (space group Im-3m), Ge (space group Fd-3m), black P (space group Cmce; measured enthalpies usually start from red P or else from white P, which lies higher) and trigonal Se (space group P3_121).", "Magnetism: no moments survive from a start with parallel spins.", "Band gap (PBE+D3): 1.22 eV, direct, at Γ."]}, "run_times": {"this_calculation": ["The learned potential PET-MAD, first guess at the structure, which DFT may not use (84 atoms): 18 s on 4 vCPUs (Intel Xeon).", "PBE+D3 single point, 2 runs (84 atoms): 80 s (16 k-points) and 3.1 min (6 k-points, spin-polarised) on 16 vCPUs.", "PBE+D3 relaxation (84 atoms, 6 k-points, 9 steps): 3.9 min on 16 vCPUs (Intel Xeon).", "PBE+D3 single point with band energies, 2 runs (84 atoms, 6 k-points): 2.0 min (bands at 15 k-points) and 6.5 min (bands at 48 k-points) on 16 vCPUs.", "s-dftd3, D3 dispersion energies at several volumes (84 atoms): 1 s on 4 vCPUs (Intel Xeon).", "Together these used 4.5 vCPU-hours."]}}